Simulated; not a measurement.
{"formula": "RbMnW2O8", "space_group": "C2/m", "property": "altermagnetism and spin splitting", "method": {"name": "r²SCAN+U (U = 1.7 eV on Mn and 3 eV on W)", "program": "dft", "known_error": "Its classing of a given order agreed with a second analysis for all 137 antiferromagnets in our tests, so it is as sure as the calculated order and structure."}, "notes": ["These values belong to the calculated collinear order, which may well not be the real one, and another order would have others.", "The values leave out spin–orbit coupling.", "The remaining notes are on the crystal's structure and ground state.", "In our tests on oxides, the gap in r²SCAN with a U missed measured ones by 0.5 eV on average, and was about as often too wide as too narrow.", "r²SCAN+U can choose the wrong magnetic order, or give one to a crystal that really has none."], "structure": {"cell": {"a": 10.09, "b": 5.652, "c": 7.447, "beta": 93.13}, "sites": [["Rb", "2a", 0, 0, 0], ["Mn", "2c", 0, 0, 0.5], ["W", "4i", 0.3395, 0, 0.2675], ["O", "4i", 0.177, 0, 0.3431], ["O", "4i", 0.33, 0, 0.0335], ["O", "8j", 0.072, 0.2369, 0.6598]], "relaxed_in": "r²SCAN+U (U = 1.7 eV on Mn and 3 eV on W)", "starting_structure": "a calculated one from the Open Quantum Materials Database"}, "values": {"is_altermagnet": false, "largest_spin_moment_within_a_sphere_μB": 3.31}, "ground_state": {"method": "r²SCAN+U", "program": "dft", "energy_above_hull_meV_per_atom": 58, "magnetic_order": "antiferromagnetic"}, "notes_on_the_results": {"notes": ["In the calculated order, spins are opposed in all of the Mn–Mn pairs at 5.65 Å and in half at 5.78 Å. The real crystal's pattern can be another.", "It isn't an altermagnet, since a translation takes one spin's atoms to the other's, which makes the two spins' bands the same at every k-point. None of the orders that were searched is one."]}}